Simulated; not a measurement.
{"formula": "CaAl4O7", "space_group": "C2/c", "property": "refractive index and optical absorption", "method": {"name": "r²SCAN by independent particles, moved to HSE06's gap, without excitons, local fields, phonons or spin–orbit coupling", "program": "dft", "known_error": "In our tests on 54 crystals with direct gaps over 1.2 eV, it missed the refractive index measured below the gap by 3% on average, while Abbe numbers were about a quarter too high, and absorption near the edge was often only half the measured."}, "notes": ["The onsets share the error of HSE06's gap. In our tests on 19 crystals other than halides to which it gave over 6 eV, HSE06 missed the measured gap, mostly an edge of absorption, by 0.65 eV on average, and was usually too narrow.", "The remaining notes are on the crystal's structure and ground state.", "A crystal with this formula and space group has been made, but this one began from another, predicted structure, and needn't have the same arrangement of atoms.", "The gap in r²SCAN is typically 20 to 30% too narrow, by our tests."], "structure": {"cell": {"a": 12.647, "b": 9.104, "c": 5.207, "beta": 98.29}, "sites": [["Ca", "4e", 0, 0.1456, 0.25], ["Al", "8f", 0.1099, 0.4414, 0.5077], ["Al", "8f", 0.1704, 0.0938, 0.7213], ["O", "4e", 0, 0.4954, 0.25], ["O", "8f", 0.1147, 0.041, -0.0057], ["O", "8f", 0.1167, 0.2557, 0.5839], ["O", "8f", 0.1908, 0.4416, 0.2343]], "relaxed_in": "r²SCAN", "starting_structure": "a calculated one from the Open Quantum Materials Database"}, "values": {"refractive_index_at_long_wavelengths": 1.61, "electronic_permittivity": 2.58, "refractive_index_at_589_nm": 1.62, "refractive_index_at_589_nm_by_polarisation": {"along b": 1.61, "at 36° from c": 1.62, "at 44° from a": 1.63}, "birefringence_at_long_wavelengths": 0.018, "birefringence_at_589_nm": 0.019, "abbe_number": 65, "onset_of_direct_absorption_at_1_per_μm_eV": 6.44, "onset_above_band_gap_eV": 0.26, "onset_of_direct_absorption_at_10_per_μm_eV": 7.44, "direct_absorption_at_589_nm_per_μm": 0, "efficiency_of_an_ideal_solar_cell_0.5_μm_thick_by_direct_absorption_percent": 0.0}, "measured": ["Measured: refractive index 1.64 (single crystal, approximate, 0.4% Nd).", "Measured: size of the birefringence 0.035 (monoclinic, single crystal, at 589 nm)."], "ground_state": {"method": "r²SCAN", "program": "dft", "energy_above_hull_meV_per_atom": 52, "magnetic_order": "none"}, "notes_on_the_results": {"notes": ["Every transition is moved up by 1.08 eV, which makes the least direct gap 6.24 eV, as in HSE06. The band gap in HSE06 is 6.18 eV, and without phonons nothing is absorbed between the two.", "The transition across r²SCAN's least direct gap, at Γ, is weak: its Kane energy 2|p|²/m is 0.96 eV, as a mean over polarisations. The first transition at that point whose mean Kane energy is 1 eV or more lies 0.23 eV higher.", "Some polarisation reaches 1 per μm at 6.27 eV, and at 6.91 eV all of them do, a spread of 0.64 eV. The first polarisation lies at 20° from a and the last along b, 90° apart.", "Up to 13 eV, the mean ε₂, smoothed, has a peak of 2.8 at 10.9 eV.", "The remaining notes are on the crystal's structure and ground state.", "Another structure of this formula, a measured one (COD 3500014) in space group C2/c too but with its atoms arranged differently, lies 49 meV per atom below the crystal."]}, "run_times": {"this_property": ["HSE06 single point with band energies (24 atoms, 24 k-points, bands at 4 k-points): 18 s on 16 vCPUs (AMD EPYC).", "r²SCAN single point with independent-particle optics, 2 runs (24 atoms, 72 k-points): 21 s (1 k-point for the optics, 53 empty bands) and 6.7 min (77 empty bands) on 4 vCPUs (AMD EPYC).", "Together these used 33 vCPU-minutes."]}}